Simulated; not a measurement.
{"formula": "Mo3Mn3B8", "space_group": "Pmm2", "property": "magnetic ground state among collinear orders", "method": {"name": "r²SCAN", "program": "dft", "known_error": "On metals of V to Ni other than oxides and halides in our tests, it told rightly whether a magnet has a net moment or is an antiferromagnet in 82 of 96, made strong magnets' net moments 14% too large on average, and gave moments to 13 of 22 that have no magnetic order. Its competing phases and elements may have used any of our builds. Put on one zero, their energies agreed within 0.13 meV per atom in nine of ten, but about one magnetic run in fifty ended in another state."}, "notes": ["The moments are spins alone, and a site's is that within a sphere whose radius is about 0.4 of its atom's shortest bond.", "A label such as Mo2 counts that element's sites, in the structure's order.", "Plain r²SCAN's moments in the antiferromagnetic metals that we tested were about right where the measured ones are large, but 1 to 2 μB too high where those are about 2 μB or less. Plain r²SCAN also gives moments, small or large, to many metals that have no magnetic order."], "caution": "Some of these results are doubtful; see the notes after them.", "structure": {"cell": {"a": 3.027, "b": 3.113, "c": 13.175}, "sites": [["Mo", "1a", 0, 0, 0], ["Mo", "1b", 0, 0.5, 0.3168], ["Mo", "1c", 0.5, 0, 0.8072], ["Mn", "1a", 0, 0, 0.6225], ["Mn", "1d", 0.5, 0.5, 0.135], ["Mn", "1d", 0.5, 0.5, 0.4993], ["B", "1a", 0, 0, 0.1752], ["B", "1a", 0, 0, 0.4592], ["B", "1b", 0, 0.5, 0.7364], ["B", "1b", 0, 0.5, 0.8748], ["B", "1c", 0.5, 0, 0.2479], ["B", "1c", 0.5, 0, 0.3868], ["B", "1d", 0.5, 0.5, 0.6645], ["B", "1d", 0.5, 0.5, 0.9504]], "relaxed_in": "r²SCAN", "starting_structure": "a calculated one from the Materials Project"}, "values": {"magnetic_order": "antiferromagnetic", "kind_of_order_is_decided_in_this_method": false, "net_moment_μB_per_formula_unit": 0.0, "site_moments_μB": {"Mo2": [0.09, -0.09], "Mn1": [2.34, -2.34], "Mn2": [2.48, -2.48], "Mn3": [2.28, -2.28], "B1": [0.05, -0.05], "B2": [0.08, -0.08], "B5": [0.03, -0.03], "B7": [0.07, -0.07]}, "list_of_orders": [{"order": "the ground state's order (spins opposed in none of the Mn1–Mn3 pairs at 2.71 Å, none of the Mn2–Mn3 pairs at 4.80 Å and all of the Mn1–Mn2 pairs at 7.09 Å)", "energy_meV_per_magnetic_atom": -2.0}, {"order": "parallel spins", "energy_meV_per_magnetic_atom": 0}, {"order": "spins opposed in none of the Mn1–Mn3 pairs at 2.71 Å, all of the Mn2–Mn3 pairs at 4.80 Å and all of the Mn1–Mn2 pairs at 7.09 Å", "energy_meV_per_magnetic_atom": 10.2}, {"order": "spins opposed in all of the Mn1–Mn3 pairs at 2.71 Å, none of the Mn2–Mn3 pairs at 4.80 Å and all of the Mn1–Mn2 pairs at 7.09 Å", "energy_meV_per_magnetic_atom": 92}]}, "ground_state": {"method": "r²SCAN", "program": "dft", "energy_above_hull_meV_per_atom": 26}, "notes_on_the_results": {"notes": ["By their coarse meshes of k-points, the list's energies can be several meV off.", "The magnetic order is undecided, since the lowest states are too close to rank with confidence. One of them has a net moment of 7.1 μB per formula unit, and the values are for another. Spins are parallel out to 6.92 Å, and opposed in all of the Mn1–Mn2 pairs at 7.09 Å and in none of the Mn2–Mn3 pairs at 7.73 Å. The spins form (001) layers 1.6 to 6.8 Å apart, three up and three down.", "This is the lowest state found from 21 collinear starts. The list's distances and energies, per Mn, are from rougher runs with fewer k-points, on the structure relaxed from parallel spins. With the two compared states relaxed and with the full k-points, this state lies 1.5 meV per Mn below parallel spins. The list leaves out further states, from +14.1 up."]}}